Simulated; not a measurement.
{"series": "H at the O vacancy of amorphous HfO₂ in a stack of amorphous HfO₂ on amorphous InGa₃Zn₂O₈, by its depth at interface 1, amorphous InGa₃Zn₂O₈ under amorphous HfO₂", "what_changes": "its depth, and with it the local bonds and strain, which differ from site to site", "about": "These values are gathered from the members' own records, and the series may have further members that aren't given here. A pair of members is compared in the methods that have both. The methods disagree on it if two put it in opposite orders, each by more than any stated margin, and it's otherwise too close to tell if one is within that margin. Signs are counted likewise. A percentage is null where the mean size is within the margin. Agreement between methods doesn't show that they're right.", "quantities": [{"quantity": "the binding energy against the free atoms or radicals, in eV, with the Fermi level at mid-gap in amorphous InGa₃Zn₂O₈", "methods_and_checks": ["Plane-wave PAW DFT, with waves that fade out about a cutoff of 510 eV and end at 561, the one k-point (¼, ¼, ¼) and 0.01 eV of Gaussian smearing. The meta-GGA r²SCAN and the screened hybrid HSE06 each relaxed all the atoms, at a fixed lattice. The learned potential PET-MAD proposed the forms. Each defect is in its lowest held charge, and a group such as OH is whole unless a note says otherwise. A layer's band edges are calculated apart, in the same functional on a k-mesh, and lined up by the potential at its inner atoms. They are the bulk material's, and lack a thin layer's confinement, though a monolayer's are those of the lone sheet. A crystal's have r²SCAN's shift from spin–orbit coupling, which nothing else has, and a glass's lie in the tails of its bands. Against 10 measured activation energies of H₂'s reaction with dangling bonds and of the H's loss, with zero-point terms, HSE06 was 0.35 eV off on average (16% of their size). That missed our marks, but beat predicting no change between like cases. The others' mean misses were: HISS 0.36 eV (17%), r²SCAN 0.39 eV (18%). At the Si and Ge of a channel, its barriers counted from H₂ in the gas were on average 0.33 eV too low (21%), and its energies to free an H atom 0.48 eV too high (18%). Some of the measured barriers count from H₂ dissolved in the oxide, which could move that first error by 0.1 eV (6%) either way. Those are all in Si, SiGe, SiC or SiO₂, and no other material's, passivant's or step's energy was checked. r²SCAN's anharmonic X–H stretches were on average 2.6% from 12 measured ones, some of them on free surfaces. That failed our check, as it did no better between like cases than predicting no change. Against 10 measured levels of dangling bonds at Si and SiC under SiO₂, HSE06 was 0.58 eV off on average (28% of the gap). That failed our check, as it did no better between like cases than predicting no change. On Si its +1/0 levels were on average 0.31 eV too low (28%), and its 0/−1 levels 0.13 eV too high (12%). On SiC those of a C adatom over a second-layer C, which may not be the measured centre, were 2.01 eV too high (62%). Against 46 measured levels of main-group defects in bulk crystals, placed in the middle of such stacks' channels, HSE06 gave a value for 43, and was 0.13 eV off on average (7% of the gap). That missed our marks, but beat predicting no change between like cases. Against 24 measured levels of transition metals placed likewise, HSE06 was 0.18 eV off on average (13% of the gap). That passed our check. Against 9 measured levels in insulators, which are less surely assigned, HSE06 gave a value for 7, and was 0.54 eV off on average (8% of the insulator's calculated gap), mostly too low. That missed our marks, but beat predicting no change between like cases. Against 36 measured valence offsets at insulators, HSE06 was 0.73 eV off on average (36% of their size), mostly too low. That missed our marks, but beat predicting no change between like cases. HSE06's isotropic hyperfine couplings were a median of 22% from 9 measured ones. That missed our marks, but beat predicting no change between like cases."], "members": [{"member": "at a depth of 0.2 Å (O113, which was bonded to two Hf and one In)", "note": "At mid-gap HSE06 has the charge +2 when bare, and +3 with the passivant. In HSE06's charge +3 the passivant has left the vacancy's neighbours, and bonds only to O97. That charge's energies and levels are those of the open vacancy with the passivant beside it. Bare: In HSE06's charge +2 the stack has rebonded well beyond the defect, and an atom over 5 Å away has moved by over 1 Å. Its energy and levels include that rearrangement."}, {"member": "at a depth of 1.0 Å (O210, which was bonded to three Hf)", "note": "At mid-gap HSE06 has the charge +2 when bare, and +3 with the passivant. In HSE06's charge +3 the passivant has left the vacancy's neighbours, and bonds only to O137. That charge's energies and levels are those of the open vacancy with the passivant beside it. Bare: In HSE06 these atoms have left their sites in the clean stack, by up to 2.1 Å: in charge +2, Zn51 and Hf161. The energies and levels of such a charge include that rearrangement. With the passivant: In HSE06 these atoms have left their sites in the clean stack, by up to 2.1 Å: in charge +3, Zn51 and Hf161. The energies and levels of such a charge include that rearrangement.", "HSE06": 3.95, "HISS": 4.05, "r²SCAN": 3.72}, {"member": "at a depth of 2.0 Å (O193, which was bonded to three Hf and one Zn)", "note": "At mid-gap HSE06 has the charge +2 when bare, and +3 with the passivant. In HSE06's charge +3 the passivant has left the vacancy's neighbours, and bonds only to O113. That charge's energies and levels are those of the open vacancy with the passivant beside it. This site's other passivants may count from the higher form, so their energies needn't compare with these. Bare: In HSE06 these atoms have left their sites in the clean stack, by up to 1.5 Å: in charge +2, Zn42. The energies and levels of such a charge include that rearrangement. Bare: In HSE06's charge +2 the stack has rebonded well beyond the defect, and an atom over 5 Å away has moved by over 1 Å. Its energy and levels include that rearrangement. With the passivant: In HSE06 these atoms have left their sites in the clean stack, by up to 1.5 Å: in charge +3, Zn42. The energies and levels of such a charge include that rearrangement. With the passivant: In HSE06's charge +3 the stack has rebonded well beyond the defect, and an atom over 5 Å away has moved by over 1 Å. Its energy and levels include that rearrangement."}, {"member": "at a depth of 5.8 Å (O221, which was bonded to four Hf)", "note": "At mid-gap HSE06 has the charge +2 when bare, and +3 with the passivant. In HSE06's charge +3 the passivant has left the vacancy's neighbours, and bonds only to O131. That charge's energies and levels are those of the open vacancy with the passivant beside it.", "HSE06": 4.31, "HISS": 4.47, "r²SCAN": 3.99}]}, {"quantity": "the energy that passivation takes up, in eV, with atoms exchanged with their elements and the Fermi level at mid-gap in amorphous InGa₃Zn₂O₈", "methods_and_checks": ["Plane-wave PAW DFT, with waves that fade out about a cutoff of 510 eV and end at 561, the one k-point (¼, ¼, ¼) and 0.01 eV of Gaussian smearing. The meta-GGA r²SCAN and the screened hybrid HSE06 each relaxed all the atoms, at a fixed lattice. The learned potential PET-MAD proposed the forms. Each defect is in its lowest held charge, and a group such as OH is whole unless a note says otherwise. A layer's band edges are calculated apart, in the same functional on a k-mesh, and lined up by the potential at its inner atoms. They are the bulk material's, and lack a thin layer's confinement, though a monolayer's are those of the lone sheet. A crystal's have r²SCAN's shift from spin–orbit coupling, which nothing else has, and a glass's lie in the tails of its bands. Against 10 measured activation energies of H₂'s reaction with dangling bonds and of the H's loss, with zero-point terms, HSE06 was 0.35 eV off on average (16% of their size). That missed our marks, but beat predicting no change between like cases. The others' mean misses were: HISS 0.36 eV (17%), r²SCAN 0.39 eV (18%). At the Si and Ge of a channel, its barriers counted from H₂ in the gas were on average 0.33 eV too low (21%), and its energies to free an H atom 0.48 eV too high (18%). Some of the measured barriers count from H₂ dissolved in the oxide, which could move that first error by 0.1 eV (6%) either way. Those are all in Si, SiGe, SiC or SiO₂, and no other material's, passivant's or step's energy was checked. r²SCAN's anharmonic X–H stretches were on average 2.6% from 12 measured ones, some of them on free surfaces. That failed our check, as it did no better between like cases than predicting no change. Against 10 measured levels of dangling bonds at Si and SiC under SiO₂, HSE06 was 0.58 eV off on average (28% of the gap). That failed our check, as it did no better between like cases than predicting no change. On Si its +1/0 levels were on average 0.31 eV too low (28%), and its 0/−1 levels 0.13 eV too high (12%). On SiC those of a C adatom over a second-layer C, which may not be the measured centre, were 2.01 eV too high (62%). Against 46 measured levels of main-group defects in bulk crystals, placed in the middle of such stacks' channels, HSE06 gave a value for 43, and was 0.13 eV off on average (7% of the gap). That missed our marks, but beat predicting no change between like cases. Against 24 measured levels of transition metals placed likewise, HSE06 was 0.18 eV off on average (13% of the gap). That passed our check. Against 9 measured levels in insulators, which are less surely assigned, HSE06 gave a value for 7, and was 0.54 eV off on average (8% of the insulator's calculated gap), mostly too low. That missed our marks, but beat predicting no change between like cases. Against 36 measured valence offsets at insulators, HSE06 was 0.73 eV off on average (36% of their size), mostly too low. That missed our marks, but beat predicting no change between like cases. HSE06's isotropic hyperfine couplings were a median of 22% from 9 measured ones. That missed our marks, but beat predicting no change between like cases."], "members": [{"member": "at a depth of 0.2 Å (O113, which was bonded to two Hf and one In)", "note": "At mid-gap HSE06 has the charge +2 when bare, and +3 with the passivant. In HSE06's charge +3 the passivant has left the vacancy's neighbours, and bonds only to O97. That charge's energies and levels are those of the open vacancy with the passivant beside it. Bare: In HSE06's charge +2 the stack has rebonded well beyond the defect, and an atom over 5 Å away has moved by over 1 Å. Its energy and levels include that rearrangement."}, {"member": "at a depth of 1.0 Å (O210, which was bonded to three Hf)", "note": "At mid-gap HSE06 has the charge +2 when bare, and +3 with the passivant. In HSE06's charge +3 the passivant has left the vacancy's neighbours, and bonds only to O137. That charge's energies and levels are those of the open vacancy with the passivant beside it. Bare: In HSE06 these atoms have left their sites in the clean stack, by up to 2.1 Å: in charge +2, Zn51 and Hf161. The energies and levels of such a charge include that rearrangement. With the passivant: In HSE06 these atoms have left their sites in the clean stack, by up to 2.1 Å: in charge +3, Zn51 and Hf161. The energies and levels of such a charge include that rearrangement."}, {"member": "at a depth of 2.0 Å (O193, which was bonded to three Hf and one Zn)", "note": "At mid-gap HSE06 has the charge +2 when bare, and +3 with the passivant. In HSE06's charge +3 the passivant has left the vacancy's neighbours, and bonds only to O113. That charge's energies and levels are those of the open vacancy with the passivant beside it. This site's other passivants may count from the higher form, so their energies needn't compare with these. Bare: In HSE06 these atoms have left their sites in the clean stack, by up to 1.5 Å: in charge +2, Zn42. The energies and levels of such a charge include that rearrangement. Bare: In HSE06's charge +2 the stack has rebonded well beyond the defect, and an atom over 5 Å away has moved by over 1 Å. Its energy and levels include that rearrangement. With the passivant: In HSE06 these atoms have left their sites in the clean stack, by up to 1.5 Å: in charge +3, Zn42. The energies and levels of such a charge include that rearrangement. With the passivant: In HSE06's charge +3 the stack has rebonded well beyond the defect, and an atom over 5 Å away has moved by over 1 Å. Its energy and levels include that rearrangement."}, {"member": "at a depth of 5.8 Å (O221, which was bonded to four Hf)", "note": "At mid-gap HSE06 has the charge +2 when bare, and +3 with the passivant. In HSE06's charge +3 the passivant has left the vacancy's neighbours, and bonds only to O131. That charge's energies and levels are those of the open vacancy with the passivant beside it.", "HSE06": -2.05, "HISS": -2.21, "r²SCAN": -1.66}]}, {"quantity": "the level +3/+1 with the passivant, in eV over the valence edge of amorphous InGa₃Zn₂O₈", "methods_and_checks": ["Plane-wave PAW DFT, with waves that fade out about a cutoff of 510 eV and end at 561, the one k-point (¼, ¼, ¼) and 0.01 eV of Gaussian smearing. The meta-GGA r²SCAN and the screened hybrid HSE06 each relaxed all the atoms, at a fixed lattice. The learned potential PET-MAD proposed the forms. Each defect is in its lowest held charge, and a group such as OH is whole unless a note says otherwise. A layer's band edges are calculated apart, in the same functional on a k-mesh, and lined up by the potential at its inner atoms. They are the bulk material's, and lack a thin layer's confinement, though a monolayer's are those of the lone sheet. A crystal's have r²SCAN's shift from spin–orbit coupling, which nothing else has, and a glass's lie in the tails of its bands. Against 10 measured activation energies of H₂'s reaction with dangling bonds and of the H's loss, with zero-point terms, HSE06 was 0.35 eV off on average (16% of their size). That missed our marks, but beat predicting no change between like cases. The others' mean misses were: HISS 0.36 eV (17%), r²SCAN 0.39 eV (18%). At the Si and Ge of a channel, its barriers counted from H₂ in the gas were on average 0.33 eV too low (21%), and its energies to free an H atom 0.48 eV too high (18%). Some of the measured barriers count from H₂ dissolved in the oxide, which could move that first error by 0.1 eV (6%) either way. Those are all in Si, SiGe, SiC or SiO₂, and no other material's, passivant's or step's energy was checked. r²SCAN's anharmonic X–H stretches were on average 2.6% from 12 measured ones, some of them on free surfaces. That failed our check, as it did no better between like cases than predicting no change. Against 10 measured levels of dangling bonds at Si and SiC under SiO₂, HSE06 was 0.58 eV off on average (28% of the gap). That failed our check, as it did no better between like cases than predicting no change. On Si its +1/0 levels were on average 0.31 eV too low (28%), and its 0/−1 levels 0.13 eV too high (12%). On SiC those of a C adatom over a second-layer C, which may not be the measured centre, were 2.01 eV too high (62%). Against 46 measured levels of main-group defects in bulk crystals, placed in the middle of such stacks' channels, HSE06 gave a value for 43, and was 0.13 eV off on average (7% of the gap). That missed our marks, but beat predicting no change between like cases. Against 24 measured levels of transition metals placed likewise, HSE06 was 0.18 eV off on average (13% of the gap). That passed our check. Against 9 measured levels in insulators, which are less surely assigned, HSE06 gave a value for 7, and was 0.54 eV off on average (8% of the insulator's calculated gap), mostly too low. That missed our marks, but beat predicting no change between like cases. Against 36 measured valence offsets at insulators, HSE06 was 0.73 eV off on average (36% of their size), mostly too low. That missed our marks, but beat predicting no change between like cases. HSE06's isotropic hyperfine couplings were a median of 22% from 9 measured ones. That missed our marks, but beat predicting no change between like cases."], "members": [{"member": "at a depth of 0.2 Å (O113, which was bonded to two Hf and one In)", "note": "In HSE06's charge +3 the passivant has left the vacancy's neighbours, and bonds only to O97. That charge's energies and levels are those of the open vacancy with the passivant beside it. Bare: In HSE06's charge +2 the stack has rebonded well beyond the defect, and an atom over 5 Å away has moved by over 1 Å. Its energy and levels include that rearrangement.", "HSE06": 3.76, "HISS": 4.36, "TASK": 2.95, "r²SCAN": 2.81}, {"member": "at a depth of 1.0 Å (O210, which was bonded to three Hf)", "note": "In HSE06's charge +3 the passivant has left the vacancy's neighbours, and bonds only to O137. That charge's energies and levels are those of the open vacancy with the passivant beside it. Bare: In HSE06 these atoms have left their sites in the clean stack, by up to 2.1 Å: in charge +2, Zn51 and Hf161. The energies and levels of such a charge include that rearrangement. With the passivant: In HSE06 these atoms have left their sites in the clean stack, by up to 2.1 Å: in charge +3, Zn51 and Hf161. The energies and levels of such a charge include that rearrangement.", "HSE06": 3.48, "r²SCAN": 2.45}, {"member": "at a depth of 2.0 Å (O193, which was bonded to three Hf and one Zn)", "note": "In HSE06's charge +3 the passivant has left the vacancy's neighbours, and bonds only to O113. That charge's energies and levels are those of the open vacancy with the passivant beside it. This site's other passivants may count from the higher form, so their energies needn't compare with these. Bare: In HSE06 these atoms have left their sites in the clean stack, by up to 1.5 Å: in charge +2, Zn42. The energies and levels of such a charge include that rearrangement. Bare: In HSE06's charge +2 the stack has rebonded well beyond the defect, and an atom over 5 Å away has moved by over 1 Å. Its energy and levels include that rearrangement. With the passivant: In HSE06 these atoms have left their sites in the clean stack, by up to 1.5 Å: in charge +3, Zn42. The energies and levels of such a charge include that rearrangement. With the passivant: In HSE06's charge +3 the stack has rebonded well beyond the defect, and an atom over 5 Å away has moved by over 1 Å. Its energy and levels include that rearrangement."}, {"member": "at a depth of 5.8 Å (O221, which was bonded to four Hf)", "note": "In HSE06's charge +3 the passivant has left the vacancy's neighbours, and bonds only to O131. That charge's energies and levels are those of the open vacancy with the passivant beside it.", "HSE06": 3.45, "HISS": 4.02, "TASK": 2.59, "r²SCAN": 2.5}]}]}